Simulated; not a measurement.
{"formula": "Ca3Ni7Al2", "space_group": "R-3m", "property": "plasma frequency and Fermi velocity", "method": {"name": "r²SCAN", "program": "The DFT code and BoltzTraP2 26.3.1", "known_error": "In our tests on 28 metals, its plasma frequencies missed the measured ones by 13% in the median and were mostly too high, most of all in the magnets Fe and FeSn, at 1.7 and 2.6 times the measured."}, "notes": ["BoltzTraP2 interpolated the bands from 968 irreducible k-points. The sums over the Fermi surface are at 300 K, without spin–orbit coupling. The plasma frequency is Drude's, unscreened. All electrons are taken to have one mean free path λ, which isn't calculated. Correlations that make electrons heavier are left out."], "values": {"plasma_frequency_eV": 2.96, "rms_fermi_velocity_1e5_m_per_s": 2.71, "resistivity_times_mean_free_path_1e-16_ohm_m2": 16.4, "lowest_plasma_frequency_eV": 2.48, "highest_plasma_frequency_eV": 3.73, "resistivity_times_mean_free_path_along_best_axis_1e-16_ohm_m2": 11.6, "resistivity_times_mean_free_path_along_worst_axis_1e-16_ohm_m2": 20.7}, "structure": {"cell": {"a": 5.165, "c": 23.369}, "sites": [["Ca", "3a", 0, 0, 0], ["Ca", "6c", 0, 0, 0.1404], ["Ni", "3b", 0, 0, 0.5], ["Ni", "18h", 0.1625, 0.8375, 0.4142], ["Al", "6c", 0, 0, 0.3317]], "relaxed_in": "r²SCAN", "starting_structure": "a calculated one from the Alexandria database"}, "ground_state": {"method": "r²SCAN", "program": "dft", "energy_above_hull_meV_per_atom": 20, "magnetic_order": "none"}, "notes_on_the_results": {"notes": ["The plasma frequency is 2.48 eV in the ab plane and 3.73 along c, with a root mean square of 2.96. On their own k-mesh, these sums have 0.68 states per eV and atom at the Fermi level.", "The resistivity times λ is 20.7 × 10⁻¹⁶ Ω m² in the ab plane and 11.6 along c, with a harmonic mean of 16.4."]}, "run_times": {"this_property": ["r²SCAN single point with band energies (12 atoms, 256 k-points, bands at 58 k-points): 25 s on 4 vCPUs (AMD EPYC).", "r²SCAN single point with band energies, 6 runs (12 atoms, 256 k-points): from 13 s (bands at 132 k-points) to 34 s (bands at 968 k-points) on 16 vCPUs (AMD EPYC), summing to 2.2 min.", "BoltzTraP2, band interpolation and Boltzmann transport, 4 runs (12 atoms): from 3 s (8 bands, 58 irreducible k-points) to 9 s (9 bands, 968 irreducible k-points) on 4 vCPUs (AMD EPYC), summing to 20 s.", "Together these used 38 vCPU-minutes."]}}